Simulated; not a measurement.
{"formula": "RuSb2", "space_group": "Pnnm", "property": "an insulator's optical gap, which is its quasiparticle gap less the exciton's binding", "method": {"name": "G₀W₀ with the Wannier–Mott model, starting from the crystal as relaxed in r²SCAN", "program": "dft", "as_run": ["Optical gap by G₀W₀, with the Wannier–Mott model in place of the Bethe–Salpeter equation, in the DFT code, from r²SCAN's states on its structure from r²SCAN. Spin–orbit coupling, phonons and the ions' screening are left out."], "by_quantity": ["optical gap: G₀W₀ and the Wannier–Mott model, for the lowest exciton, which may be dark or indirect; estimated for the indirect exciton, with the direct one at 0.82 eV, and with the binding by the Wannier–Mott model"], "in_general": "The lowest singlet exciton's binding energy is taken off G₀W₀'s gap from r²SCAN. Spin–orbit coupling, phonons and the ions' screening are left out. The result missed 45 measured optical gaps above 3 eV by 0.4 eV on average, against HSE06's 0.8. It averaged 0.3 eV too low above 5 eV. Those tests extrapolated the basis, where this calculation takes the DFT code's correction for it, and their errors needn't hold where compact d or f levels form a band edge. The DFT code calculates the quasiparticle levels and solves the equation. Our own scripts extrapolate both in k-points, apply the DFT code's correction for the incomplete basis, subtract the binding from the gap, and use the Wannier–Mott formula for an exciton that is too wide.", "caveats": ["No parameter was fitted to measurement, but r²SCAN is G₀W₀'s usual start here because it came nearest to measured gaps in tests, which may have included this crystal."]}, "notes": ["Optical gap by G₀W₀, with the Wannier–Mott model in place of the Bethe–Salpeter equation, in the DFT code, from r²SCAN's states on its structure from r²SCAN. Spin–orbit coupling, phonons and the ions' screening are left out."], "caution": "Some of these results are doubtful; see the notes after them.", "structure": {"cell": {"a": 5.979, "b": 6.714, "c": 3.214}, "sites": [["Ru", "2a", 0, 0, 0], ["Sb", "4g", 0.1825, 0.3588, 0]], "relaxed_in": "r²SCAN", "starting_structure": "a measured one from the Crystallography Open Database"}, "values": {"optical_gap_by_G₀W₀_and_the_Wannier–Mott_model_in_eV": "0.37 (estimated for the indirect exciton, with the direct one at 0.82 eV, and with the binding by the Wannier–Mott model)", "energy_of_the_lowest_direct_exciton_by_G₀W₀_and_the_Wannier–Mott_model_in_eV": 0.82, "excess_of_the_least_direct_gap_over_the_band_gap_by_G₀W₀_before_the_exciton_in_eV": 0.45, "binding_energy_of_the_exciton_that_the_optical_gap_counts_in_eV": "0.01 (by the Wannier–Mott model)", "band_gap_by_G₀W₀_before_the_exciton_in_eV": 0.38, "is_found_to_have_a_dark_or_weak_lowest_exciton_with_no_bright_line_within_0.4_eV_(counted_as_no_if_its_brightness_isn't_calculated)": false}, "notes_on_the_results": {"notes": ["Band gap by G₀W₀: 0.38 eV, indirect, from the zone-boundary point k = (0.5, 0.5, 0.5) to a point near k = (0, 0, 0.28). The least direct gap is 0.83 eV, at a point near k = (0, 0.28, 0.25). Here k is in the reciprocal axes of the conventional cell.", "The bands' curvature at r²SCAN's least direct gap suggests an exciton with a radius of 50 Å, too wide for the equation's k-meshes, so the equation wasn't tried. The Wannier–Mott model stands in, with r²SCAN's masses and an electronic permittivity of 21.61 by perturbation theory. It gives a binding energy of 0.01 eV. The exciton's brightness isn't calculated.", "Optical gap: 0.37 eV, with a numerical error of about 0.25 eV. That error's share from the basis isn't measured for this crystal, but is taken as 40% of G₀W₀'s correction for it, and at least 0.25 eV. The optical gap is an estimate of the indirect exciton's energy. Only the direct exciton is calculated, which lies at 0.82 eV, and the indirect one is taken to be bound as strongly. Light makes an indirect exciton only with a phonon, so absorption begins weakly.", "In r²SCAN the edge states lie only 0.15 eV apart, which screens too strongly, so one step of GW from it is unreliable.", "The compact d levels of Ru converge very slowly with the basis in GW, so where they form a band edge, the gap rests on the DFT code's correction for that basis, and may be off by a few tenths of an eV. But its accuracy isn't established for Ru, where the error may be larger. Spin–orbit coupling widens r²SCAN's gap by 0.02 eV, which isn't included."], "on_the_method": {"caveats": ["The bands' curvature at r²SCAN's least direct gap suggests an exciton with a radius of 50 Å, too wide for the equation's k-meshes, so the equation wasn't tried. The Wannier–Mott model stands in, with r²SCAN's masses and an electronic permittivity of 21.61 by perturbation theory. It gives a binding energy of 0.01 eV.", "The optical gap is an estimate of the indirect exciton's energy.", "The compact d levels of Ru converge very slowly with the basis in GW, so where they form a band edge, the gap rests on the DFT code's correction for that basis, and may be off by a few tenths of an eV. But its accuracy isn't established for Ru, where the error may be larger."], "uncertainty_of_the_calculation": {"optical gap": "0.25 eV"}}}, "run_times": {"this_calculation": ["G₀W₀@r²SCAN quasiparticle energies with their ground state, 2 runs (6 atoms, 339 bands, 100 eV screening cutoff): 4.5 min (72 k-points) and 6.2 min (108 k-points) on 16 vCPUs.", "G₀W₀@r²SCAN quasiparticle energies with their ground state (6 atoms, 300 k-points, 339 bands, 100 eV screening cutoff): 40 min on 60 vCPUs (AMD EPYC).", "r²SCAN single point with band energies, 5 runs (6 atoms): from 4 s (168 k-points, bands at 4 k-points) to 21 s (300 k-points, bands at 53 k-points) on 4 vCPUs, summing to 49 s.", "G₀W₀@r²SCAN quasiparticle energies without the basis correction, with their ground state (6 atoms, 300 k-points, 339 bands, 100 eV screening cutoff): 2.2 min on 16 vCPUs (Intel Xeon).", "G₀W₀@r²SCAN quasiparticle energies with the basis correction, with their ground state (6 atoms, 300 k-points, 231 bands, 100 eV screening cutoff): 2.0 min on 16 vCPUs (Intel Xeon).", "r²SCAN DFPT permittivity and Born charges with their ground state (6 atoms, 600 k-points, 2,400-point k-mesh for the field's response in a reduced basis, 6,272-point k-mesh for the sum of the electric susceptibility): 5.1 min on 16 vCPUs (Intel Xeon).", "r²SCAN+SOC single point with band energies (6 atoms, 108 k-points, with a search for the band edges over many further k-points): 79 s on 16 vCPUs (AMD EPYC).", "Together these used 45 vCPU-hours."]}}